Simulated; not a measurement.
{"material": "amorphous SiO₂/largely crystalline HfO₂ with an oxide layer of 75% Th and 25% Al", "family": "dipole layers between amorphous silica and largely crystalline hafnia", "design": {"dopant": "Th", "codopant": "Al", "share": 25}, "added_cations_1e14_per_cm2": {"Al": 1.81, "Th": 5.44}, "method": "Learned potentials made this structure. NEP89 quenched the two films, and PET-MAD relaxed them, and then, with every mass set to 25 u, melted the middle of the stack at 5000 K, held it at 3200 K for 4.5 ps, cooled it to 1400 K in 9 ps and then to 100 K, and relaxed it. r²SCAN at 500 eV (PAW, Γ point, dipole correction) then relaxed it for up to 12 steps, towards 0.12 eV/Å. Atoms tagged 0 stayed where the potentials put them, and those tagged 2 moved as one body. The undoped stacks' and crystalline oxides' values were calculated beforehand in the DFT code, with the same PAW files. A threshold shift is the vacuum step of a blank, which is the same stack with a layer of HfO₂, less this stack's.", "check_against_measurements": "This method missed its check: for six elements, differences between mean shifts were 0.32 V off, where 0.25 was allowed and predicting no change gives 0.44. That supports a large change's direction, and not its size. The other quantities are unchecked. Measured with Al alone, in other stacks: +40 mV for each 10¹⁴/cm² (Suarez-Segovia et al., IEEE Electron Device Letters), and +0.12 V for 0.56 nm of its oxide (Zheng et al., IEEE Transactions on Electron Devices, 2022). No measured shift was compared for Th.", "limits": "There is no silicon channel, gate metal or fixed charge, and the layer was put at the interface by hand. The potentials have no explicit long-range electrostatics. PET-MAD's energies favour large dipoles more than r²SCAN's do, so it probably exaggerates differences between layers. The slab's free faces can set its gap. The melt's height is fixed by an assumed volume for each oxide, which the added thickness mostly repeats.", "note": "This is one small glass. Its step scatters from glass to glass by 0.6 to 1.2 V, depending on the layer, so only the mean of many is a prediction. A state's shares are as the DFT code divides it among the atoms, and another division would give other shares.", "zero_of_the_shifts": "The blank only adds HfO₂ to HfO₂, which should shift nothing, yet its vacuum step lies 0.26 ± 0.05 V from that of the stack with no layer, for an unknown cause. So the zero of these shifts is unsure by about that much, and those from the blank were mostly more negative than the measured ones. This layer's mean shift is negative from the blank and positive from the stack with no layer, so the calculation doesn't show which way it moves a threshold.", "threshold_shift_of_all_cells_V": {"mean": -0.252, "standard_error": 0.064, "cells": 127, "mean_from_the_stack_with_no_layer": 0.019}, "r2SCAN": {"vacuum_step_hafnia_less_silica_eV": 0.292, "slab_gap_eV": 3.835, "highest_filled_state_shares": {"O": 0.95, "Si": 0.0, "Hf": 0.05, "Th": 0.0, "Al": 0.0}, "lowest_empty_state_shares": {"O": 0.68, "Si": 0.25, "Hf": 0.02, "Th": 0.05, "Al": 0.0}, "threshold_shift_V": -1.059, "largest_force_left_eV_per_angstrom": 0.115, "dopants": {"Al": {"effective_coordination_number": 4.33, "oxygen_bond_angstrom": 1.798, "share_of_its_oxygens_on_Si": 0.0, "share_of_its_oxygens_on_Hf": 0.89}, "Th": {"effective_coordination_number": 5.64, "oxygen_bond_angstrom": 2.331, "share_of_its_oxygens_on_Si": 0.29, "share_of_its_oxygens_on_Hf": 0.71}}, "Si_O_Si_bridges": 41, "oxygens_on_one_Si": 13, "O_O_bonds": 0}, "structure_from_the_learned_potentials": {"cell_angstrom": [10.5, 10.5, 30.0], "elements": "O Si Si O O Si Si O O Si O O O O O O Si Si O O O O O Si O O O O O Si O O Si Si Si O O O O O Si O Si O O Si O Si O O O O O O Si Si Si O Si O Si O O O O O Si Si Si O O O O O Hf O O O O O Hf O Hf O Hf O O O O Hf O O O O O Hf O Hf Hf O Hf O O Hf Hf O O O O Hf O O Hf O O Hf Hf O Hf Hf O Hf Hf O O O Hf O O O O Hf O Hf O O Hf Hf O O O O O O Th O O O Al O O Th O O Th Th O O Th O O O O Al Th O O", "tags": "10001001011011011111001100001111101001110010110010011001110010110010011122221221212122121122222112222121121211221221121211111121211221122211111111111111111111111111111", "positions_angstrom": [[2.517, 4.245, 10.411], [0.858, 0.258, 6.795], [0.683, 7.931, 6.447], [0.767, 7.976, 8.077], [6.679, 4.25, 17.445], [5.648, 7.048, 6.702], [1.409, 3.101, 6.86], [4.786, 4.372, 12.201], [6.904, 7.275, 5.65], [2.415, 0.208, 11.072], [10.412, 4.707, 17.063], [8.52, 2.298, 8.323], [0.997, 2.946, 18.969], [6.021, 0.263, 12.238], [2.857, 6.079, 8.167], [3.517, 10.383, 12.184], [4.753, 3.671, 13.679], [4.658, 0.528, 13.131], [0.415, 5.589, 10.756], [2.138, 9.32, 10.257], [10.346, 3.455, 6.602], [1.143, 9.414, 5.913], [1.083, 0.742, 11.79], [9.432, 8.507, 11.54], [4.306, 6.373, 6.046], [8.108, 4.556, 7.101], [7.948, 8.412, 7.734], [8.141, 2.042, 5.85], [8.194, 9.577, 11.69], [8.004, 2.885, 9.794], [10.032, 1.777, 14.416], [2.694, 6.054, 12.127], [4.314, 5.901, 11.877], [8.178, 8.204, 6.113], [7.062, 0.035, 11.014], [1.36, 10.481, 8.318], [1.685, 6.778, 5.919], [3.066, 1.462, 10.182], [6.451, 9.668, 9.748], [2.019, 0.002, 14.745], [8.206, 0.493, 6.403], [6.148, 6.028, 7.85], [9.37, 0.97, 15.756], [6.993, 0.261, 7.498], [1.095, 3.999, 12.869], [3.116, 5.896, 15.424], [1.627, 2.932, 8.447], [8.802, 3.104, 6.926], [10.094, 8.968, 10.108], [5.395, 8.51, 7.431], [6.852, 3.969, 9.352], [8.941, 3.929, 10.718], [4.498, 6.042, 10.242], [9.749, 0.4, 6.917], [2.838, 5.842, 6.573], [2.834, 2.85, 9.476], [9.296, 5.578, 10.602], [8.943, 6.923, 11.516], [6.639, 9.308, 8.166], [1.596, 1.596, 6.227], [1.563, 4.955, 11.719], [2.412, 4.269, 6.287], [5.187, 7.002, 12.582], [7.571, 1.542, 10.595], [9.667, 7.594, 5.924], [8.064, 9.692, 5.408], [3.598, 5.166, 9.286], [0.899, 9.18, 9.168], [7.376, 5.182, 8.418], [8.546, 5.984, 9.212], [7.767, 1.168, 15.83], [4.076, 3.68, 8.775], [4.603, 6.558, 22.78], [4.272, 8.307, 24.591], [3.124, 10.058, 24.165], [7.081, 4.808, 24.545], [1.151, 8.414, 16.634], [9.526, 8.31, 24.588], [7.124, 10.061, 22.586], [8.994, 6.096, 19.59], [0.46, 1.308, 23.059], [1.084, 6.489, 18.924], [5.717, 4.807, 23.067], [8.177, 7.854, 14.161], [3.127, 3.057, 24.163], [1.829, 4.813, 24.541], [10.1, 1.656, 17.011], [7.13, 6.552, 22.584], [9.775, 9.962, 15.251], [7.323, 10.062, 20.438], [4.6, 3.058, 22.772], [4.598, 10.06, 22.781], [9.851, 6.561, 22.775], [1.828, 1.308, 24.531], [9.525, 4.813, 24.592], [1.968, 10.075, 20.499], [3.261, 8.48, 20.963], [8.38, 6.558, 24.168], [5.715, 1.31, 23.07], [9.523, 1.304, 24.587], [8.378, 3.059, 24.173], [8.501, 1.203, 20.667], [1.875, 3.062, 22.579], [9.998, 1.45, 19.179], [2.293, 3.115, 20.485], [7.13, 3.058, 22.587], [3.868, 7.066, 19.031], [9.851, 3.062, 22.783], [0.666, 1.314, 20.942], [0.493, 0.132, 13.612], [9.844, 10.058, 22.77], [7.084, 8.307, 24.537], [7.337, 4.586, 15.686], [1.875, 10.055, 22.578], [1.879, 6.557, 22.579], [7.238, 2.814, 20.35], [7.334, 6.671, 20.466], [4.269, 1.312, 24.591], [6.698, 0.304, 17.275], [3.127, 6.557, 24.166], [0.633, 10.239, 18.933], [4.543, 1.119, 19.165], [2.319, 6.671, 20.495], [6.378, 4.748, 20.639], [0.813, 4.751, 20.933], [3.186, 1.234, 20.687], [0.466, 4.812, 23.064], [3.343, 4.9, 20.494], [1.831, 8.31, 24.535], [6.193, 3.719, 14.376], [0.747, 8.315, 20.887], [8.378, 10.057, 24.167], [7.081, 1.312, 24.546], [10.382, 4.747, 19.051], [5.924, 8.235, 20.959], [4.271, 4.804, 24.586], [0.464, 8.311, 23.06], [5.713, 8.309, 23.067], [8.457, 8.432, 20.484], [5.866, 1.277, 20.953], [6.477, 1.881, 18.665], [8.373, 10.308, 18.5], [10.442, 8.775, 12.81], [1.528, 5.976, 14.992], [6.078, 8.136, 14.237], [6.392, 8.916, 16.497], [6.469, 6.89, 18.654], [3.282, 5.243, 16.877], [7.083, 7.422, 17.127], [6.511, 6.37, 15.787], [3.687, 4.607, 14.487], [3.109, 9.46, 16.382], [5.798, 9.802, 19.089], [4.684, 0.659, 17.081], [4.776, 5.009, 18.52], [10.09, 8.231, 18.803], [3.809, 2.954, 18.93], [8.828, 7.461, 16.999], [10.098, 7.512, 15.13], [8.915, 3.304, 19.365], [4.362, 2.098, 13.449], [3.31, 9.845, 18.841], [9.157, 4.982, 14.821], [4.563, 8.544, 19.726], [0.532, 3.866, 15.232], [3.821, 7.378, 15.288], [4.798, 10.092, 14.433]]}, "structure_after_r2SCAN": {"cell_angstrom": [10.5, 10.5, 30.0], "elements": "O Si Si O O Si Si O O Si O O O O O O Si Si O O O O O Si O O O O O Si O O Si Si Si O O O O O Si O Si O O Si O Si O O O O O O Si Si Si O Si O Si O O O O O Si Si Si O O O O O Hf O O O O O Hf O Hf O Hf O O O O Hf O O O O O Hf O Hf Hf O Hf O O Hf Hf O O O O Hf O O Hf O O Hf Hf O Hf Hf O Hf Hf O O O Hf O O O O Hf O Hf O O Hf Hf O O O O O O Th O O O Al O O Th O O Th Th O O Th O O O O Al Th O O", "tags": "10001001011011011111001100001111101001110010110010011001110010110010011122221221212122121122222112222121121211221221121211111121211221122211111111111111111111111111111", "positions_angstrom": [[2.573, 4.241, 10.359], [0.858, 0.258, 6.795], [0.683, 7.931, 6.447], [0.767, 7.976, 8.077], [6.754, 4.149, 17.214], [5.648, 7.048, 6.702], [1.409, 3.101, 6.86], [4.823, 4.36, 12.045], [6.904, 7.275, 5.65], [2.46, 0.199, 11.013], [10.512, 4.616, 16.985], [8.52, 2.298, 8.323], [1.111, 2.794, 18.875], [6.05, 0.284, 12.197], [2.857, 6.079, 8.167], [3.561, 10.371, 12.121], [4.825, 3.67, 13.528], [4.683, 0.529, 13.087], [0.468, 5.584, 10.662], [2.168, 9.298, 10.217], [10.346, 3.455, 6.602], [1.143, 9.414, 5.913], [1.127, 0.762, 11.7], [9.462, 8.506, 11.536], [4.306, 6.373, 6.046], [8.108, 4.556, 7.101], [7.948, 8.412, 7.734], [8.141, 2.042, 5.85], [8.23, 9.583, 11.67], [8.019, 2.896, 9.799], [10.096, 1.773, 14.341], [2.75, 6.091, 12.006], [4.377, 5.912, 11.79], [8.178, 8.204, 6.113], [7.1, 0.039, 11.002], [1.36, 10.481, 8.318], [1.685, 6.778, 5.919], [3.13, 1.441, 10.103], [6.476, 9.668, 9.742], [2.08, 0.026, 14.676], [8.206, 0.493, 6.403], [6.148, 6.028, 7.85], [9.427, 0.938, 15.659], [6.993, 0.261, 7.498], [1.166, 4.002, 12.776], [3.216, 5.865, 15.347], [1.627, 2.932, 8.447], [8.802, 3.104, 6.926], [10.091, 8.983, 10.088], [5.395, 8.51, 7.431], [6.852, 3.969, 9.352], [8.968, 3.944, 10.692], [4.565, 6.053, 10.151], [9.749, 0.4, 6.917], [2.838, 5.842, 6.573], [2.876, 2.841, 9.434], [9.345, 5.583, 10.559], [9.006, 6.917, 11.474], [6.639, 9.308, 8.166], [1.596, 1.596, 6.227], [1.621, 4.977, 11.644], [2.412, 4.269, 6.287], [5.272, 6.991, 12.49], [7.619, 1.54, 10.583], [9.667, 7.594, 5.924], [8.064, 9.692, 5.408], [3.639, 5.157, 9.25], [0.899, 9.18, 9.168], [7.376, 5.182, 8.418], [8.556, 5.984, 9.188], [7.826, 1.114, 15.74], [4.097, 3.677, 8.703], [4.731, 6.385, 22.692], [4.401, 8.134, 24.503], [3.252, 9.884, 24.077], [7.21, 4.635, 24.457], [1.187, 8.355, 16.523], [9.654, 8.137, 24.5], [7.253, 9.888, 22.497], [9.108, 5.95, 19.477], [0.589, 1.135, 22.971], [1.205, 6.339, 18.847], [5.846, 4.634, 22.978], [8.252, 7.863, 13.987], [3.256, 2.884, 24.075], [1.958, 4.64, 24.453], [10.183, 1.554, 16.929], [7.258, 6.379, 22.495], [9.82, 9.943, 15.11], [7.441, 9.904, 20.361], [4.729, 2.885, 22.684], [4.727, 9.887, 22.692], [9.98, 6.388, 22.687], [1.956, 1.135, 24.443], [9.653, 4.64, 24.504], [2.091, 9.926, 20.421], [3.401, 8.336, 20.883], [8.509, 6.385, 24.08], [5.844, 1.137, 22.982], [9.651, 1.13, 24.499], [8.507, 2.886, 24.085], [8.629, 1.04, 20.582], [2.003, 2.889, 22.491], [10.116, 1.3, 19.093], [2.399, 2.958, 20.403], [7.259, 2.885, 22.499], [4.002, 6.904, 18.951], [9.979, 2.889, 22.695], [0.794, 1.166, 20.852], [0.568, 0.137, 13.545], [9.973, 9.885, 22.682], [7.212, 8.134, 24.449], [7.428, 4.544, 15.495], [2.003, 9.882, 22.49], [2.008, 6.384, 22.49], [7.378, 2.657, 20.289], [7.449, 6.51, 20.366], [4.398, 1.139, 24.503], [6.803, 0.223, 17.215], [3.255, 6.384, 24.078], [0.761, 10.097, 18.839], [4.658, 0.993, 19.115], [2.456, 6.522, 20.412], [6.498, 4.59, 20.518], [0.926, 4.578, 20.845], [3.312, 1.078, 20.625], [0.594, 4.639, 22.976], [3.465, 4.747, 20.399], [1.96, 8.137, 24.447], [6.297, 3.699, 14.15], [0.88, 8.16, 20.782], [8.507, 9.884, 24.079], [7.209, 1.139, 24.458], [10.497, 4.59, 18.971], [6.046, 8.067, 20.861], [4.4, 4.63, 24.498], [0.593, 8.138, 22.972], [5.841, 8.136, 22.979], [8.57, 8.275, 20.368], [5.999, 1.111, 20.867], [6.572, 1.795, 18.592], [8.465, 10.203, 18.4], [10.541, 8.762, 12.736], [1.631, 5.953, 14.893], [6.144, 8.136, 14.174], [6.486, 8.839, 16.418], [6.59, 6.732, 18.543], [3.376, 5.122, 16.757], [7.163, 7.327, 17.029], [6.624, 6.334, 15.634], [3.8, 4.645, 14.334], [3.148, 9.421, 16.363], [5.908, 9.666, 19.007], [4.771, 0.555, 17.026], [4.884, 4.843, 18.423], [10.212, 8.073, 18.733], [3.897, 2.808, 18.844], [8.906, 7.408, 16.892], [10.149, 7.474, 15.018], [9.033, 3.159, 19.287], [4.364, 2.105, 13.357], [3.425, 9.687, 18.76], [9.294, 4.957, 14.728], [4.689, 8.39, 19.639], [0.66, 3.83, 15.163], [3.91, 7.351, 15.252], [4.847, 10.094, 14.379]]}, "run_times": ["melt and quench of 2 cells with the learned potential PET-MAD, 64 runs (167 atoms): 3,600 to 5,682 s each on 4 vCPUs (AMD EPYC).", "r²SCAN relaxation, 127 runs (167 atoms): 162 to 1,112 s each on 16 vCPUs (AMD EPYC, Intel Xeon).", "HSE06 single point, 4 runs (167 atoms): 688 to 862 s each on 16 vCPUs (AMD EPYC, Intel Xeon)."]}